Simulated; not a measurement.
{"material": "amorphous SiO₂/largely crystalline HfO₂ with an oxide layer of 75% Nb and 25% Ca", "family": "dipole layers between amorphous silica and largely crystalline hafnia", "design": {"dopant": "Ca", "codopant": "Nb", "share": 75}, "added_cations_1e14_per_cm2": {"Ca": 1.81, "Nb": 5.44}, "method": "Learned potentials made this structure. NEP89 quenched the two films, and PET-MAD relaxed them, and then, with every mass set to 25 u, melted the middle of the stack at 5000 K, held it at 3200 K for 4.5 ps, cooled it to 1400 K in 9 ps and then to 100 K, and relaxed it. r²SCAN at 500 eV (PAW, Γ point, dipole correction) then relaxed it for up to 12 steps, towards 0.12 eV/Å. Atoms tagged 0 stayed where the potentials put them, and those tagged 2 moved as one body. The undoped stacks' and crystalline oxides' values were calculated beforehand in the DFT code, with the same PAW files. A threshold shift is the vacuum step of a blank, which is the same stack with a layer of HfO₂, less this stack's.", "check_against_measurements": "This method missed its check: for six elements, differences between mean shifts were 0.32 V off, where 0.25 was allowed and predicting no change gives 0.44. That supports a large change's direction, and not its size. The other quantities are unchecked. No measured shift was compared for Ca. No measured shift was compared for Nb.", "limits": "There is no silicon channel, gate metal or fixed charge, and the layer was put at the interface by hand. The potentials have no explicit long-range electrostatics. PET-MAD's energies favour large dipoles more than r²SCAN's do, so it probably exaggerates differences between layers. The slab's free faces can set its gap. The melt's height is fixed by an assumed volume for each oxide, which the added thickness mostly repeats.", "note": "This is one small glass. Its step scatters from glass to glass by 0.6 to 1.2 V, depending on the layer, so only the mean of many is a prediction. A state's shares are as the DFT code divides it among the atoms, and another division would give other shares.", "zero_of_the_shifts": "The blank only adds HfO₂ to HfO₂, which should shift nothing, yet its vacuum step lies 0.26 ± 0.05 V from that of the stack with no layer, for an unknown cause. So the zero of these shifts is unsure by about that much, and those from the blank were mostly more negative than the measured ones.", "threshold_shift_of_all_cells_V": {"mean": -0.289, "standard_error": 0.073, "cells": 126, "mean_from_the_stack_with_no_layer": -0.029}, "r2SCAN": {"vacuum_step_hafnia_less_silica_eV": -0.852, "slab_gap_eV": 3.5, "highest_filled_state_shares": {"O": 0.95, "Si": 0.0, "Hf": 0.05, "Ca": 0.0, "Nb": 0.0}, "lowest_empty_state_shares": {"O": 0.34, "Si": 0.01, "Hf": 0.04, "Ca": 0.0, "Nb": 0.61}, "threshold_shift_V": -0.667, "largest_force_left_eV_per_angstrom": 0.068, "dopants": {"Ca": {"effective_coordination_number": 5.52, "oxygen_bond_angstrom": 2.385, "share_of_its_oxygens_on_Si": 0.25, "share_of_its_oxygens_on_Hf": 0.83}, "Nb": {"effective_coordination_number": 4.93, "oxygen_bond_angstrom": 1.938, "share_of_its_oxygens_on_Si": 0.19, "share_of_its_oxygens_on_Hf": 0.65}}, "Si_O_Si_bridges": 43, "oxygens_on_one_Si": 10, "O_O_bonds": 0}, "structure_from_the_learned_potentials": {"cell_angstrom": [10.5, 10.5, 30.0], "elements": "O Si O Si O O O Si O O Si Si O O Si Si O Si O Si O O O O O O Si O O Si Si O Si O O O O O O O O O Si O Si Si Si Si O O O O O O O O Si Si O O O O Si Si O O Si O O O O Si O O Hf O Hf O O O O O O O Hf Hf O Hf O O O O O O O O O O O Hf O Hf O O O Hf Hf O Hf O Hf O O O O Hf O O O O O Hf Hf Hf O Hf O Hf O O O O O Hf Hf O Hf Hf Hf O Hf O Hf O O O O O O O O O Ca O Nb Nb O O Ca Nb O Nb O Nb O O O O Nb", "tags": "1001101011100111000101100011100111001000000110010111100010001011001111101211211111111112221221112222222121112221222121212221111122212112222111221111111111111111111111111", "positions_angstrom": [[5.795, 2.212, 12.411], [8.084, 5.656, 6.856], [2.458, 1.23, 8.053], [1.471, 2.033, 11.369], [4.136, 5.967, 10.08], [4.621, 7.228, 5.761], [2.313, 2.837, 10.201], [8.967, 0.831, 7.441], [7.978, 9.445, 15.825], [7.181, 10.148, 10.947], [2.64, 6.623, 12.379], [7.81, 8.662, 7.058], [7.625, 8.585, 8.691], [8.469, 7.155, 10.874], [6.82, 6.582, 15.628], [6.556, 9.113, 9.848], [8.011, 5.58, 8.485], [2.859, 3.557, 6.023], [8.404, 7.239, 6.529], [8.991, 8.242, 11.994], [5.014, 1.647, 7.499], [8.003, 9.036, 13.076], [2.116, 5.157, 12.862], [6.356, 9.006, 6.426], [0.539, 3.223, 8.221], [4.599, 8.04, 8.225], [5.268, 6.316, 11.156], [9.197, 4.692, 10.496], [2.246, 8.716, 16.07], [5.016, 5.669, 6.175], [3.93, 6.607, 8.651], [7.941, 2.827, 11.582], [1.263, 7.374, 9.51], [0.312, 6.032, 14.886], [9.648, 1.973, 6.492], [4.716, 5.544, 7.753], [1.092, 0.625, 10.693], [10.43, 6.488, 9.209], [6.643, 5.344, 6.091], [5.637, 10.237, 9.014], [2.336, 6.854, 8.409], [2.965, 3.714, 7.635], [6.07, 1.26, 8.646], [9.648, 3.067, 18.25], [7.103, 9.196, 14.514], [10.417, 3.417, 6.702], [4.815, 8.59, 6.695], [9.316, 3.742, 11.747], [9.85, 0.458, 8.735], [9.745, 9.406, 11.157], [9.804, 7.289, 13.05], [2.216, 7.618, 13.556], [1.868, 7.097, 11.005], [3.967, 4.629, 5.428], [7.546, 1.38, 7.999], [0.984, 8.976, 9.3], [6.322, 3.195, 11.22], [3.644, 0.997, 6.91], [3.87, 9.921, 6.48], [9.304, 4.615, 6.472], [6.092, 4.844, 11.303], [1.226, 3.705, 5.72], [8.967, 6.062, 9.731], [9.468, 5.944, 13.977], [8.76, 9.914, 6.653], [3.258, 1.998, 5.664], [0.094, 10.139, 9.94], [0.541, 9.787, 13.998], [5.994, 2.445, 9.811], [5.949, 7.748, 10.632], [0.084, 2.817, 11.614], [2.073, 2.758, 8.587], [6.997, 8.427, 19.09], [3.21, 9.148, 22.75], [3.288, 4.841, 20.269], [2.565, 5.47, 16.336], [1.458, 8.034, 23.035], [4.613, 10.385, 20.342], [2.919, 1.233, 18.33], [10.099, 8.166, 16.232], [0.038, 1.282, 19.569], [8.051, 5.364, 20.066], [4.723, 2.895, 20.878], [6.129, 3.619, 18.069], [3.253, 1.394, 20.345], [3.182, 8.652, 20.306], [7.528, 7.071, 16.989], [10.208, 0.121, 24.138], [8.457, 4.219, 24.564], [4.956, 4.218, 24.572], [0.785, 3.237, 14.938], [8.46, 1.413, 24.513], [1.46, 9.473, 24.562], [1.011, 8.07, 20.791], [6.487, 1.621, 19.375], [1.953, 10.377, 20.71], [10.207, 9.149, 22.749], [8.457, 9.471, 24.564], [4.957, 6.661, 24.514], [3.209, 5.368, 24.14], [10.205, 1.371, 22.553], [3.21, 0.118, 24.141], [1.455, 6.662, 24.507], [8.439, 2.957, 20.912], [1.454, 1.414, 24.51], [10.29, 3.209, 20.122], [9.933, 6.517, 20.346], [9.769, 7.223, 18.554], [6.708, 0.119, 24.14], [3.21, 3.899, 22.749], [8.456, 2.783, 23.038], [7.981, 1.966, 16.603], [6.704, 3.9, 22.751], [3.21, 1.372, 22.558], [4.958, 9.47, 24.567], [4.406, 4.241, 16.72], [6.702, 6.622, 22.558], [8.034, 6.006, 14.689], [6.705, 9.15, 22.748], [1.778, 2.87, 20.877], [10.208, 6.621, 22.554], [8.456, 8.034, 23.038], [6.706, 5.368, 24.142], [10.398, 9.991, 20.535], [5.033, 7.97, 20.966], [6.76, 10.218, 20.061], [6.308, 0.051, 14.034], [0.553, 1.274, 14.384], [1.461, 4.22, 24.564], [3.209, 6.622, 22.556], [4.961, 1.412, 24.516], [8.48, 7.783, 21.033], [8.459, 6.66, 24.508], [7.502, 0.809, 12.578], [6.7, 6.876, 20.402], [10.209, 3.897, 22.749], [4.958, 8.032, 23.039], [1.46, 2.783, 23.037], [10.209, 5.368, 24.137], [8.483, 10.406, 20.906], [6.61, 3.628, 20.057], [9.379, 4.595, 13.099], [4.957, 2.782, 23.041], [6.706, 1.374, 22.556], [2.067, 1.752, 12.844], [10.018, 9.703, 18.526], [2.615, 0.764, 15.47], [6.233, 7.859, 14.756], [4.301, 6.63, 12.417], [7.799, 0.034, 18.122], [5.111, 0.052, 17.061], [5.364, 5.287, 20.283], [4.224, 1.69, 14.092], [2.983, 6.671, 19.665], [3.247, 10.43, 17.05], [0.952, 8.254, 14.871], [3.442, 4.102, 18.52], [3.569, 3.742, 14.821], [1.644, 7.082, 17.799], [1.935, 4.636, 14.74], [0.723, 5.03, 20.014], [6.371, 1.698, 17.38], [5.157, 2.424, 16.118], [8.633, 8.565, 17.506], [2.943, 8.996, 18.398], [0.024, 0.928, 16.346], [9.197, 1.241, 13.496], [5.624, 5.583, 15.963], [9.501, 1.204, 17.809]]}, "structure_after_r2SCAN": {"cell_angstrom": [10.5, 10.5, 30.0], "elements": "O Si O Si O O O Si O O Si Si O O Si Si O Si O Si O O O O O O Si O O Si Si O Si O O O O O O O O O Si O Si Si Si Si O O O O O O O O Si Si O O O O Si Si O O Si O O O O Si O O Hf O Hf O O O O O O O Hf Hf O Hf O O O O O O O O O O O Hf O Hf O O O Hf Hf O Hf O Hf O O O O Hf O O O O O Hf Hf Hf O Hf O Hf O O O O O Hf Hf O Hf Hf Hf O Hf O Hf O O O O O O O O O Ca O Nb Nb O O Ca Nb O Nb O Nb O O O O Nb", "tags": "1001101011100111000101100011100111001000000110010111100010001011001111101211211111111112221221112222222121112221222121212221111122212112222111221111111111111111111111111", "positions_angstrom": [[5.803, 2.241, 12.384], [8.084, 5.656, 6.856], [2.458, 1.23, 8.053], [1.479, 2.028, 11.328], [4.15, 5.958, 10.069], [4.621, 7.228, 5.761], [2.338, 2.842, 10.186], [8.967, 0.831, 7.441], [7.865, 9.391, 15.718], [7.203, 10.162, 10.909], [2.635, 6.577, 12.335], [7.81, 8.662, 7.058], [7.625, 8.585, 8.691], [8.443, 7.142, 10.846], [6.738, 6.53, 15.458], [6.558, 9.119, 9.842], [8.011, 5.58, 8.485], [2.859, 3.557, 6.023], [8.404, 7.239, 6.529], [8.981, 8.233, 11.952], [5.014, 1.647, 7.499], [7.97, 8.985, 13.013], [2.08, 5.1, 12.728], [6.356, 9.006, 6.426], [0.539, 3.223, 8.221], [4.599, 8.04, 8.225], [5.276, 6.32, 11.148], [9.207, 4.676, 10.451], [2.15, 8.715, 15.936], [5.016, 5.669, 6.175], [3.93, 6.607, 8.651], [7.946, 2.815, 11.522], [1.263, 7.38, 9.503], [0.257, 5.994, 14.83], [9.648, 1.973, 6.492], [4.716, 5.544, 7.753], [1.116, 0.615, 10.66], [10.43, 6.488, 9.209], [6.643, 5.344, 6.091], [5.637, 10.237, 9.014], [2.336, 6.854, 8.409], [2.965, 3.714, 7.635], [6.07, 1.26, 8.646], [9.498, 3.001, 18.07], [7.01, 9.15, 14.395], [10.417, 3.417, 6.702], [4.815, 8.59, 6.695], [9.323, 3.716, 11.69], [9.85, 0.458, 8.735], [9.733, 9.397, 11.121], [9.82, 7.272, 12.98], [2.203, 7.518, 13.547], [1.888, 7.125, 10.983], [3.967, 4.629, 5.428], [7.546, 1.38, 7.999], [0.984, 8.976, 9.3], [6.33, 3.213, 11.194], [3.644, 0.997, 6.91], [3.87, 9.921, 6.48], [9.304, 4.615, 6.472], [6.127, 4.864, 11.278], [1.226, 3.705, 5.72], [8.97, 6.058, 9.721], [9.439, 5.922, 13.895], [8.76, 9.914, 6.653], [3.258, 1.998, 5.664], [0.097, 10.139, 9.93], [0.526, 9.758, 13.807], [5.984, 2.458, 9.79], [5.938, 7.765, 10.631], [0.079, 2.786, 11.527], [2.073, 2.758, 8.587], [6.885, 8.365, 18.893], [3.078, 9.064, 22.538], [3.16, 4.768, 20.083], [2.532, 5.421, 16.21], [1.326, 7.949, 22.824], [4.479, 10.326, 20.142], [2.771, 1.184, 18.138], [9.984, 8.157, 16.054], [-0.108, 1.219, 19.411], [7.941, 5.307, 19.864], [4.593, 2.831, 20.681], [6.026, 3.564, 17.889], [3.121, 1.328, 20.145], [3.05, 8.579, 20.121], [7.435, 6.978, 16.835], [10.077, 0.036, 23.926], [8.325, 4.134, 24.352], [4.824, 4.133, 24.36], [0.739, 3.204, 14.848], [8.328, 1.328, 24.301], [1.328, 9.388, 24.35], [0.883, 7.994, 20.595], [6.364, 1.564, 19.2], [1.82, 10.317, 20.512], [10.076, 9.064, 22.537], [8.325, 9.386, 24.352], [4.826, 6.576, 24.303], [3.078, 5.284, 23.928], [10.073, 1.286, 22.342], [3.078, 0.033, 23.929], [1.323, 6.578, 24.295], [8.307, 2.889, 20.713], [1.322, 1.329, 24.299], [10.156, 3.147, 19.929], [9.795, 6.44, 20.145], [9.668, 7.146, 18.348], [6.576, 0.034, 23.929], [3.079, 3.814, 22.538], [8.325, 2.698, 22.826], [7.861, 1.878, 16.413], [6.572, 3.815, 22.539], [3.078, 1.287, 22.346], [4.827, 9.385, 24.356], [4.342, 4.186, 16.565], [6.571, 6.538, 22.347], [7.964, 6.013, 14.502], [6.574, 9.065, 22.536], [1.652, 2.81, 20.672], [10.076, 6.536, 22.342], [8.325, 7.949, 22.826], [6.575, 5.283, 23.93], [10.266, 9.926, 20.377], [4.919, 7.908, 20.755], [6.629, 10.153, 19.892], [6.253, 0.021, 13.926], [0.566, 1.228, 14.326], [1.329, 4.136, 24.352], [3.078, 6.537, 22.345], [4.83, 1.328, 24.305], [8.358, 7.725, 20.823], [8.328, 6.575, 24.296], [7.503, 0.83, 12.541], [6.569, 6.799, 20.195], [10.077, 3.812, 22.537], [4.826, 7.947, 22.828], [1.328, 2.698, 22.825], [10.077, 5.284, 23.926], [8.345, 10.345, 20.728], [6.48, 3.558, 19.874], [9.392, 4.561, 13.038], [4.825, 2.697, 22.829], [6.575, 1.289, 22.345], [2.079, 1.757, 12.788], [9.876, 9.634, 18.379], [2.517, 0.728, 15.317], [6.13, 7.818, 14.617], [4.295, 6.601, 12.399], [7.672, -0.011, 17.969], [5.013, -0.032, 16.915], [5.242, 5.221, 20.087], [4.171, 1.644, 13.947], [2.868, 6.602, 19.46], [3.144, 10.367, 16.897], [0.86, 8.237, 14.735], [3.345, 4.013, 18.356], [3.516, 3.714, 14.661], [1.518, 7.005, 17.63], [1.885, 4.607, 14.621], [0.59, 4.965, 19.805], [6.262, 1.616, 17.211], [5.027, 2.348, 15.976], [8.506, 8.495, 17.364], [2.802, 8.955, 18.233], [-0.052, 0.839, 16.232], [9.191, 1.224, 13.427], [5.573, 5.49, 15.75], [9.374, 1.13, 17.659]]}, "run_times": ["melt and quench of 2 cells with the learned potential PET-MAD, 64 runs (169 atoms): 3,051 to 6,367 s each on 4 vCPUs (AMD EPYC).", "r²SCAN relaxation, 128 runs (169 atoms): 98 to 828 s each on 16 vCPUs (AMD EPYC, Intel Xeon).", "HSE06 single point, 3 runs (169 atoms): 492 to 898 s each on 16 vCPUs (AMD EPYC, Intel Xeon)."]}